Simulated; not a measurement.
{"series": "On GaN(0001), with three Cl for every four top Ga atoms, one Ga atom takes one OH after another", "what_changes": "their number", "about": "These values are gathered from the members' own records, and the series may have further members that aren't given here. A pair of members is compared in the methods that have both. The methods disagree on it if two put it in opposite orders, each by more than any stated margin, and it's otherwise too close to tell if one is within that margin. Signs are counted likewise. A percentage is null where the mean size is within the margin. Agreement between methods doesn't show that they're right.", "quantities": [{"quantity": "the energy to take up the last ligand from its acid, in eV", "methods_and_checks": ["A model of a step in thermal atomic layer etching. Materials and reagents are varied systematically, so this pair needn't be a known or workable etch. Each value is the energy of its equation's right side less the left, so a large positive one is a very unfavourable step. What isn't in square brackets is a gas. Each gas is the one written molecule, though some would condense or form dimers, as those of Al and Ga do strongly. Plane-wave PAW DFT, with no zero-point terms. Learned potentials proposed the structures, r²SCAN+rVV10 converged them, and any other method is a single point on those. RPBE has no dispersion term, so can put a state that dispersion binds, as it does a large adsorbed molecule, far too high. This sort missed our check against the temperatures at which chlorosilanes and TiCl₄ begin to etch fluoride powders, which tests only an order. Over 17 cases, the energy of an atom's whole removal from one flat face in r²SCAN+rVV10 put 28 of 38 like pairs (74%) in the measured order, where the mark was 75% and chance gives 50%. Those cases rest on seven slabs, and no other ligand or sort of surface was tested. With two or more ligands on the atom, one search alone can miss a far lower form. "], "members": [{"member": "1", "note": "[surface] + H₂O → [Ga with 1 OH] + HCl. Its own record lists a doubt.", "r²SCAN+rVV10": 0.12, "HSE06-D3(BJ)": 0.28, "rev-vdW-DF2": 0.17, "RPBE": 0.04, "ωB97M-V": 0.16}, {"member": "2", "note": "[Ga with 1 OH] + H₂O → [Ga with 2 OH] + HCl. With 2 OH, 2 of the surface's own Cl have gone to new sites, and that state's energy includes this, on which the methods can differ much. With 2 OH, a ligand is mainly bonded to a neighbouring Ga atom. Its own record lists a doubt.", "r²SCAN+rVV10": 0.24, "HSE06-D3(BJ)": 0.4, "rev-vdW-DF2": 0.27, "RPBE": 0.17, "ωB97M-V": 0.28}], "agreement": {"margin": 0.03, "all methods but RPBE": {"on_each_member's_sign": {"agree": 2, "disagree": 0}, "on_each_pair's_order": {"agree": 1, "disagree": 0}}, "all methods": {"on_each_member's_sign": {"agree": 2, "disagree": 0}, "on_each_pair's_order": {"agree": 1, "disagree": 0}}, "HSE06-D3(BJ) against r²SCAN+rVV10": {"on_each_member's_sign": {"agree": 2, "disagree": 0}, "on_each_pair's_order": {"agree": 1, "disagree": 0}, "mean_difference": 0.16, "mean_absolute_difference_as_percent_of_the_mean_size": 88.9, "mean_absolute_difference_in_changes_between_members_as_percent_of_their_mean_size": 0.0}, "rev-vdW-DF2 against r²SCAN+rVV10": {"on_each_member's_sign": {"agree": 2, "disagree": 0}, "on_each_pair's_order": {"agree": 1, "disagree": 0}, "mean_difference": 0.04, "mean_absolute_difference_as_percent_of_the_mean_size": 22.2, "mean_absolute_difference_in_changes_between_members_as_percent_of_their_mean_size": 16.7}, "ωB97M-V against r²SCAN+rVV10": {"on_each_member's_sign": {"agree": 2, "disagree": 0}, "on_each_pair's_order": {"agree": 1, "disagree": 0}, "mean_difference": 0.04, "mean_absolute_difference_as_percent_of_the_mean_size": 22.2, "mean_absolute_difference_in_changes_between_members_as_percent_of_their_mean_size": 0.0}, "RPBE against r²SCAN+rVV10": {"on_each_member's_sign": {"agree": 2, "disagree": 0}, "on_each_pair's_order": {"agree": 1, "disagree": 0}, "mean_difference": -0.075, "mean_absolute_difference_as_percent_of_the_mean_size": 41.7, "mean_absolute_difference_in_changes_between_members_as_percent_of_their_mean_size": 8.3}}}]}